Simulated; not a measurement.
{"formula": "Ba5Rh2", "space_group": "C2/c", "property": "Bader charges", "method": {"name": "r²SCAN, with Bader's analysis of the density", "program": "our DFT code", "known_error": "In our tests on over 100 crystals, our DFT code's and VASP's mean charges of an element differed by 0.01 e in the median, and by about 0.3 e at most, in perchlorates, where our DFT code's match a calculation with all the electrons."}, "notes": ["Sites are numbered by element in the order of the structure's list, and are given only where an element's atoms differ by 0.05 e or more.", "A Bader charge is not an oxidation state: in a salt it's usually smaller, and in an alloy it also counts how the atoms share the space.", "Our own script averages the atoms' charges, and gives any maximum of the density on a bond between two like atoms of a non-metal or metalloid to those atoms.", "Electrons between the atoms, as in an electride, count as an atom's unless the density has a maximum there."], "structure": {"cell": {"a": 17.97, "b": 7.445, "c": 8.2, "beta": 93.37}, "sites": [["Ba", "4e", 0, 0.0484, 0.25], ["Ba", "8f", 0.0902, 0.406, 0.9065], ["Ba", "8f", 0.211, 0.0729, 0.3345], ["Rh", "8f", 0.1089, 0.2293, 0.5744]], "relaxed_in": "r²SCAN", "starting_structure": "a calculated one from the Open Quantum Materials Database"}, "values": {"mean_charges_e": {"Ba": 0.78, "Rh": -1.94}, "charges_of_unlike_sites_e": {"Ba1": 0.93, "Ba2": 0.8, "Ba3": 0.68}, "mean_basin_volumes_Å3": {"Ba": 37.7, "Rh": 42.5}}, "ground_state": {"method": "r²SCAN", "program": "our DFT code", "energy_above_hull_meV_per_atom": 44, "magnetic_order": "none"}, "run_times": {"this_property": ["Our DFT code, r²SCAN single point with Bader charges (14 atoms, 162 k-points): 24 s on 16 vCPUs (AMD EPYC)."]}}